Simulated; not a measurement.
{"formula": "CeNiSnH", "space_group": "Pnma", "property": "a calculation that gave no result", "of": {"calculation": "magnetocrystalline anisotropy", "settings": {"functional": "r2SCAN", "self-consistent": false}}, "method": {"name": "magnetocrystalline anisotropy, for the crystal as relaxed in r²SCAN", "program": "dft"}, "notes": ["The remaining notes are on the crystal's structure and ground state.", "A measured crystal that otherwise matches it is reported with a distortion to a lower symmetry, which the calculated one lacks.", "r²SCAN leaves the 4f electron of trivalent Ce at the Fermi level, which can make an insulator a metal. A partly filled 4f shell has several states in r²SCAN, and a calculation can end in one that is up to 0.1 eV per atom above the lowest.", "r²SCAN can give a metal moments that are too large, or that the real one lacks, and can choose the wrong order."], "structure": {"cell": {"a": 7.226, "b": 4.414, "c": 8.444}, "sites": [["Ce", "4c", 0.0111, 0.25, 0.192], ["Ni", "4c", 0.281, 0.25, 0.9013], ["Sn", "4c", 0.16, 0.25, 0.5687], ["H", "4c", 0.0639, 0.25, 0.9207]], "relaxed_in": "r²SCAN", "starting_structure": "a measured one, of the deuterated compound, from the Crystallography Open Database"}, "ground_state": {"method": "r²SCAN", "program": "dft", "energy_above_hull_meV_per_atom": 2, "magnetic_order": "antiferromagnetic"}, "notes_on_the_results": {"notes": ["The anisotropy is not settled, since the spins' response to spin–orbit coupling could not be solved.", "The remaining notes are on the crystal's structure and ground state.", "The crystal's relaxation began in space group Pna2_1 with 16 atoms in the primitive cell, and ended within 0.03 Å of the higher symmetry of space group Pnma."]}, "run_times": {"this_calculation": ["r²SCAN single point with force-theorem magnetic anisotropy, stopped by an error (16 atoms, 180 k-points, spin-polarised): 4.0 min on 16 vCPUs (AMD EPYC)."]}}